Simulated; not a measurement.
{"formula": "B4C", "space_group": "R-3m", "property": "core-level shift in X-ray photoemission", "of": {"line": "B 1s", "reference": "ZrB₂, in space group 191"}, "method": {"name": "r²SCAN without spin–orbit coupling, with a core electron taken out of one atom in a supercell of 120 atoms, and the valence electrons relaxed (ΔSCF). Our own script subtracts the reference crystal's result", "program": "VASP 6.6.1, with our DFT code and pydefect 0.10.1 for a charged supercell's images", "known_error": "In our tests on 31 lines of mostly covalent crystals with a gap and no oxygen or halogen, it missed the measured shifts by 0.3 eV on average, usually too high, and by about 0.9 in diamond, AlN and ZnS, while in ionic oxides most shifts were about 1 eV too high."}, "notes": ["The hole leaves the supercell charged. The screening part includes a correction of +0.28 eV for its periodic images, with the electrons' permittivity of 7.3 to 8.9 that our DFT code gives in r²SCAN.", "Counted from the valence band's top, as the known error's measurements of such crystals are too, a shift tells as much of that top as of the atom's charge. Counted from the Fermi level, as most spectra are, the line would lie higher by up to that top's real distance from the conduction band. The top is r²SCAN's, whose error differs between kinds of state, so a small shift between two crystals with unlike tops may be the functional's.", "The sites of B are numbered as the structure lists them, and a value without a site is the mean over its atoms.", "A positive shift is a higher binding energy than the reference's. The initial-state part is from the level's depth in the ground state, and the screening part is positive where the hole is screened less well than in the reference. Satellites, vibrations and surfaces are left out.", "The level's depth is from the crystal's own cell, and the screening part from two runs of the supercell with the same settings, with the hole and without. There the hole's atom is a species of its own, and the others may have softer PAW files.", "The reference was calculated at its measured structure.", "The remaining notes are on the crystal's structure and ground state.", "A real form can lie above another if it is made at high pressure or temperature. DFT can also misrank two forms, as r²SCAN puts rutile above anatase, and hcp Co above bcc.", "The gap in r²SCAN is typically 20 to 30% too narrow, by our tests."], "values": {"binding_energy_from_the_valence_band_top_eV": 186.73, "binding_energy_shift_eV": -1.17, "initial_state_part_eV": -1.89, "screening_part_eV": 0.71, "binding_energy_from_the_valence_band_top_by_site_eV": {"B1": 186.31, "B2": 187.14}, "binding_energy_shift_by_site_eV": {"B1": -1.59, "B2": -0.76}, "initial_state_part_by_site_eV": {"B1": -2.32, "B2": -1.45}, "screening_part_by_site_eV": {"B1": 0.74, "B2": 0.69}, "counted_from": "the valence band's top", "reference_counted_from": "the Fermi level"}, "structure": {"cell": {"a": 5.632, "c": 12.076}, "sites": [["B", "18h", 0.1079, 0.8921, 0.3861], ["B", "18h", 0.166, 0.834, 0.1404], ["C", "3a", 0, 0, 0], ["C", "6c", 0, 0, 0.1098]], "relaxed_in": "r²SCAN", "starting_structure": "a calculated one from the Alexandria database"}, "ground_state": {"method": "r²SCAN", "program": "our DFT code", "energy_above_hull_meV_per_atom": 78, "magnetic_order": "none"}, "notes_on_the_results": {"notes": ["The remaining notes are on the crystal's structure and ground state.", "The crystal lies 78 meV per atom above another structure of this formula, one from the Materials Project in space group Cm."]}, "run_times": {"this_property": ["Our DFT code, r²SCAN DFPT permittivity and Born charges with their ground state (15 atoms, 175 k-points, further k-points of its own for the field's response): 9 s on 16 vCPUs (AMD EPYC).", "pydefect, image-charge correction: 2 s on 4 vCPUs (AMD EPYC).", "Its runs, timed or not, include those on its reference."]}}